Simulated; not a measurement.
{"formula": "Cs3YTh2S6", "space_group": "C2/m", "property": "Bader charges", "method": {"name": "r²SCAN+rVV10, with Bader's analysis of the density", "program": "our DFT code", "known_error": "In our tests on over 100 crystals, our DFT code's and VASP's mean charges of an element differed by 0.01 e in the median, and by about 0.3 e at most, in perchlorates, where our DFT code's match a calculation with all the electrons."}, "notes": ["A Bader charge is not an oxidation state: in a salt it's usually smaller, and in an alloy it also counts how the atoms share the space.", "Our own script averages the atoms' charges, and gives any maximum of the density on a bond between two like atoms of a non-metal or metalloid to those atoms.", "Electrons between the atoms, as in an electride, count as an atom's unless the density has a maximum there.", "The values leave out spin–orbit coupling."], "values": {"mean_charges_e": {"Cs": 0.73, "Y": 1.92, "Th": 2.19, "S": -1.41}, "mean_basin_volumes_Å3": {"Cs": 35.4, "Y": 15.5, "Th": 22.4, "S": 31.3}}, "structure": {"cell": {"a": 7.117, "b": 12.329, "c": 8.42, "beta": 106.35}, "sites": [["Cs", "2a", 0, 0, 0], ["Cs", "4g", 0, 0.3328, 0], ["Y", "2d", 0, 0.5, 0.5], ["Th", "4h", 0, 0.1666, 0.5], ["S", "4i", 0.234, 0, 0.6897], ["S", "8j", 0.2274, 0.3354, 0.6893]], "relaxed_in": "r²SCAN+rVV10", "starting_structure": "a calculated one from the Alexandria database"}, "ground_state": {"method": "r²SCAN+rVV10", "program": "our DFT code", "energy_above_hull_meV_per_atom": 42, "magnetic_order": "none"}, "run_times": {"this_property": ["Our DFT code, r²SCAN+rVV10 single point with Bader charges (12 atoms, 240 k-points): 32 s on 16 vCPUs (Intel Xeon)."]}}